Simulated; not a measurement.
{"formula": "Tl2SbF5", "space_group": "Cmcm", "property": "refractive index and optical absorption", "method": {"name": "r²SCAN+rVV10 by independent particles, moved to HSE06's gap, without excitons, local fields, phonons or spin–orbit coupling", "program": "dft", "known_error": "In our tests on 54 crystals with direct gaps over 1.2 eV, it missed the refractive index measured below the gap by 3% on average, while Abbe numbers were about a quarter too high, and absorption near the edge was often only half the measured."}, "notes": ["Local fields would lower the index and the absorption most for light polarised perpendicular to its layers. In our tests on four layered semiconductors, that index less the one within the layers was 0.2 to 0.6 too high, so a large birefringence may be half the real one, and a small one many times too small or of the wrong sign. If p, d or f levels of Tl and Sb form a band edge, spin–orbit coupling mixes them, which can brighten a weak or forbidden transition, though not one that parity forbids, and can shrink the spread between polarisations.", "The onsets rest on HSE06's gap, which is too narrow in such halides, and leave out excitons, which lower a real edge and so take back part of that error. In our tests on five, that gap lay from 1.5 eV under the measured edge of absorption to 0.3 above it.", "In our tests on five halides of Tl or Pb, HSE06's gap with the coupling was 0.4 to 1.0 eV narrower than the measured one.", "The remaining notes are on the crystal's structure and ground state.", "Without spin–orbit coupling, the gap in r²SCAN+rVV10 of a halide of Tl or Pb is typically about 10% too narrow.", "With spin–orbit coupling a gap in r²SCAN+rVV10 is usually too narrow, so it needn't be nearer the real one than the gap without."], "caution": "Some of these results are doubtful; see the notes after them.", "values": {"refractive_index_at_long_wavelengths": 1.87, "electronic_permittivity": 3.52, "refractive_index_at_589_nm": 1.92, "refractive_index_at_589_nm_by_polarisation": {"along a": 1.96, "along b": 1.87, "along c": 1.94}, "birefringence_at_long_wavelengths": 0.073, "birefringence_at_589_nm": 0.084, "abbe_number": 26, "onset_of_direct_absorption_at_1_per_μm_eV": 4.6, "onset_above_band_gap_eV": 0.18, "onset_of_direct_absorption_at_10_per_μm_eV": 4.84, "direct_absorption_at_589_nm_per_μm": 0, "efficiency_of_an_ideal_solar_cell_0.5_μm_thick_by_direct_absorption_percent": 0.0}, "structure": {"cell": {"a": 6.388, "b": 13.407, "c": 6.68}, "sites": [["Tl", "4c", 0, 0.0623, 0.25], ["Tl", "4c", 0, 0.7449, 0.25], ["Sb", "4c", 0, 0.4111, 0.25], ["F", "4c", 0, 0.2639, 0.25], ["F", "16h", 0.2294, 0.38, 0.0359]], "relaxed_in": "r²SCAN+rVV10", "starting_structure": "a calculated one from the Materials Project"}, "ground_state": {"method": "r²SCAN+rVV10", "program": "dft", "energy_above_hull_meV_per_atom": 0, "magnetic_order": "none"}, "notes_on_the_results": {"notes": ["Every transition is moved up by 0.71 eV, which makes the least direct gap 4.49 eV, as in HSE06. The band gap in HSE06 is 4.43 eV, and without phonons nothing is absorbed between the two.", "The transition across r²SCAN+rVV10's least direct gap, at Γ, is forbidden or nearly so: its Kane energy 2|p|²/m is under 0.01 eV. The first transition at that point whose mean Kane energy is 1 eV or more lies 0.30 eV higher.", "Some polarisation reaches 1 per μm at 4.59 eV, and at 5.02 eV all of them do, a spread of 0.44 eV. By axis, it is first reached at 4.59 eV along a, 5.02 eV along b and 4.78 eV along c.", "Up to 11 eV, the mean ε₂, smoothed by 0.1 eV, has peaks of 3.1 at 5.6 eV, 5.7 at 6.3 eV and 5.2 at 8.4 eV.", "Spin–orbit coupling, which is left out, narrows the least direct gap by 0.16 eV, and may move the onsets by as much."]}, "run_times": {"this_property": ["HSE06 single point with band energies (16 atoms, 3×3×3 k-mesh, bands at 5 k-points): 20 s on 16 vCPUs (Intel Xeon).", "r²SCAN+rVV10 single point with independent-particle optics (16 atoms, 72 k-points, 36-point k-mesh for the optics, 133 bands, k·p interpolation between the k-points): 78 s on 4 vCPUs (Intel Xeon).", "r²SCAN+rVV10 single point with independent-particle optics (16 atoms, 72 k-points, 1 k-point for the optics, 32 empty bands): 42 s on 4 vCPUs (Intel Xeon).", "Together these used 13 vCPU-minutes."]}}